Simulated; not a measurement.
{"formula": "ZrTi2In", "space_group": "P4/mmm", "property": "plasma frequency and Fermi velocity", "method": {"name": "r²SCAN", "program": "The DFT code and BoltzTraP2 26.3.1", "known_error": "In our tests on 28 metals, its plasma frequencies missed the measured ones by 13% in the median and were mostly too high, most of all in the magnets Fe and FeSn, at 1.7 and 2.6 times the measured."}, "notes": ["BoltzTraP2 interpolated the bands from 792 irreducible k-points. The sums over the Fermi surface are at 300 K, without spin–orbit coupling. The plasma frequency is Drude's, unscreened. All electrons are taken to have one mean free path λ, which isn't calculated. Correlations that make electrons heavier are left out.", "These are the figures of the magnetic order that is given, and can change much with that order.", "The remaining notes are on the crystal's structure and ground state.", "r²SCAN can give a metal moments that are too large, or that the real one lacks, and can choose the wrong order."], "values": {"plasma_frequency_eV": 2.36, "rms_fermi_velocity_1e5_m_per_s": 2.38, "resistivity_times_mean_free_path_1e-16_ohm_m2": 24.5, "lowest_plasma_frequency_eV": 2.04, "highest_plasma_frequency_eV": 2.5, "resistivity_times_mean_free_path_along_best_axis_1e-16_ohm_m2": 22.0, "resistivity_times_mean_free_path_along_worst_axis_1e-16_ohm_m2": 31.6}, "structure": {"cell": {"a": 4.312, "c": 4.264}, "sites": [["Zr", "1a", 0, 0, 0], ["Ti", "2e", 0, 0.5, 0.5], ["In", "1c", 0.5, 0.5, 0]], "relaxed_in": "r²SCAN", "starting_structure": "a calculated one from the Alexandria database"}, "ground_state": {"method": "r²SCAN", "program": "dft", "energy_above_hull_meV_per_atom": 14, "magnetic_order": "antiferromagnetic"}, "notes_on_the_results": {"notes": ["The plasma frequency is 2.50 eV in the ab plane and 2.04 along c, with a root mean square of 2.36. On their own k-mesh, these sums have 0.75 states per eV and atom at the Fermi level.", "The resistivity times λ is 22.0 × 10⁻¹⁶ Ω m² in the ab plane and 31.6 along c, with a harmonic mean of 24.5."]}, "run_times": {"this_property": ["r²SCAN single point with band energies, 7 runs (8 atoms, 512 k-points, spin-polarised): from 17 s (bands at 60 k-points) to 29 s (bands at 792 k-points) on 16 vCPUs (AMD EPYC), summing to 2.6 min.", "BoltzTraP2, band interpolation and Boltzmann transport, 4 runs (8 atoms, 14 bands): from 6 s (135 irreducible k-points) to 10 s (792 irreducible k-points) on 4 vCPUs (AMD EPYC), summing to 30 s.", "Together these used 43 vCPU-minutes."]}}